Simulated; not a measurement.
{"formula": "TiRuIrPt", "space_group": "Pmmm", "property": "electric field gradients and quadrupole couplings", "method": {"name": "r²SCAN", "program": "dft", "known_error": "These runs use's own PAW data, which differ from the ground state's."}, "notes": ["The gradients are for atoms at rest. Vzz is the tensor's principal value of largest size. A coupling is the size of eQVzz/h, for the isotope's tabulated quadrupole moment Q (Stone, IAEA, INDC(NDS)-0833, 2021).", "Spin–orbit coupling is left out, which can move the gradients at and beside Ir and Pt. In our tests it moved some heavy elements' by next to nothing, and Bi's in Bi₂Se₃ by over half.", "We haven't compared a gradient at Pt with measurement, so the known error doesn't cover it."], "caution": "Some of these results are doubtful; see the notes after them.", "values": {"sites": {"Ti": {"Vzz_1e21_V_per_m2": -0.58, "asymmetry": 0.06, "isotope": "49Ti", "quadrupole_coupling_size_MHz": 3.45, "highest_NQR_line_MHz": 0.739}, "Ru": {"Vzz_1e21_V_per_m2": -1.28, "asymmetry": 0.68, "isotope": "101Ru", "quadrupole_coupling_size_MHz": 14.3, "highest_NQR_line_MHz": 3.98}, "Ir": {"Vzz_1e21_V_per_m2": -4.44, "asymmetry": 0.45, "Vzz_axis": "along b", "isotope": "191Ir", "quadrupole_coupling_size_MHz": 87.7, "highest_NQR_line_MHz": 45.3}, "Pt": {"Vzz_1e21_V_per_m2": -5.11, "asymmetry": 0.28}}}, "structure": {"cell": {"a": 3.838, "b": 3.849, "c": 3.888}, "sites": [["Ti", "1a", 0, 0, 0], ["Ru", "1f", 0.5, 0.5, 0], ["Ir", "1d", 0.5, 0, 0.5], ["Pt", "1g", 0, 0.5, 0.5]], "relaxed_in": "r²SCAN", "starting_structure": "a calculated one from the Alexandria database"}, "ground_state": {"method": "r²SCAN", "program": "dft", "energy_above_hull_meV_per_atom": 29, "magnetic_order": "none"}, "notes_on_the_results": {"notes": ["By Löwdin's projections in the DFT code, Ir's d orbitals hold 7.93 electrons, and dxy + dx²−y² − (dxz + dyz)/2 − dz² is +0.07, with z along the axis of Vzz. These counts move charge from anions to cations, so they compare only between sites with like neighbours, and to about 0.03 electron. A positive imbalance makes Vzz more positive, but uneven p orbitals, which aren't counted, often outweigh it.", "The gradient at Pt is what is left of large parts that cancel.", "The gradient at Ir is less sure than the known error says.", "At Ti, Ru and Pt, a coarser mesh of k-points may change the gradient by up to a quarter, or by 0.04 × 10²¹ V/m² where it is small."]}, "run_times": {"this_property": ["r²SCAN single point with electric field gradients (4 atoms, 17,640 k-points): 95 s on 4 vCPUs (Intel Xeon).", "r²SCAN single point with electric field gradients on a coarser k-mesh as a check (4 atoms, 6,750 k-points): 44 s on 4 vCPUs (Intel Xeon).", "r²SCAN single point (4 atoms, 3,456 k-points): 32 s on 4 vCPUs (AMD EPYC).", "Together these used 11 vCPU-minutes."]}}